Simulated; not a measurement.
{"formula": "Sr4MnFe3O12", "space_group": "Im-3m", "property": "band gap", "method": {"name": "HSE06, without phonons or spin–orbit coupling", "program": "dft", "known_error": "In our tests HSE06 and r²SCAN disagreed on which magnets are half-metals, as on Co₂MnSi and Co₂FeSi, and we have no test of one spin's gap against measurement."}, "notes": ["HSE06 exaggerates a metal's splitting of the spins, and can make a half-metal of one that really has no such gap, or no moments.", "The calculation keeps the crystal's symmetry, so it could miss a gap that needs orbitals or charges to order, or atoms to pair.", "The remaining notes are on the crystal's structure and ground state.", "r²SCAN+U can choose the wrong magnetic order, or give one to a crystal that really has none."], "caution": "The crystal's structure or ground state is in some doubt; see the notes after the results.", "structure": {"cell": {"a": 7.687}, "sites": [["Sr", "8c", 0.25, 0.25, 0.25], ["Mn", "2a", 0, 0, 0], ["Fe", "6b", 0, 0.5, 0.5], ["O", "12d", 0.25, 0, 0.5], ["O", "12e", 0.2494, 0, 0]], "relaxed_in": "r²SCAN+U (U = 1.7 eV on Mn and 2.5 eV on Fe)", "starting_structure": "a calculated one from the Alexandria database"}, "values": {"band_gap_eV": 0.0, "gap_of_one_spin_eV": 2.04, "sizes_of_the_largest_moments_within_atomic_spheres_μB": {"Fe": 3.51, "Mn": 2.9}}, "ground_state": {"method": "r²SCAN+U", "program": "dft", "energy_above_hull_meV_per_atom": 13, "band_gap_eV": 0.0, "magnetic_order": "ferromagnetic"}, "notes_on_the_results": {"notes": ["It is a half-metal in HSE06: the minority spin has a gap of 2.04 eV, with the Fermi level about 0.5 eV above the gap's lower edge.", "In r²SCAN+U it isn't a half-metal.", "The remaining notes are on the crystal's structure and ground state.", "The crystal comes out as a metal with its U, which suits insulators: a U favours moments, and an order of charges or orbitals that would open a gap can be missed."]}, "run_times": {"this_property": ["HSE06 single point with band energies, 2 runs (20 atoms, 4×4×4 k-mesh, bands at 4 k-points, spin-polarised): 57 to 66 s each on 16 vCPUs (AMD EPYC).", "PBEsol+U single point, 6 runs (20 atoms, 3×3×3 k-mesh, spin-polarised): 6 to 14 s each on 4 vCPUs (AMD EPYC), summing to 63 s.", "PBEsol+U search for the lowest filling of the orbitals (20 atoms, 3×3×3 k-mesh, spin-polarised, light settings): 91 s on 4 vCPUs (AMD EPYC).", "Together these used 43 vCPU-minutes."]}}